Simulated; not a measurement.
{"fragment": "SiHI2", "formula": "SiHI2", "face": "C54-TiSi₂(131)", "about": "Part of a network of reactions for the thermal atomic layer deposition of TiSi2 on itself. The slab was cut from the crystal at rev-vdW-DF2's lattice (a = 4.805, b = 8.267, c = 8.541 Å), and is 7.5 Å thick, with its lowest 50% of atoms held and Si and Ti outermost. In rev-vdW-DF2 its surface energy is 10% above that of the lowest face that was tried, (111), at chemical potentials midway between those of the film's equilibria with its two neighbouring solids. In rev-vdW-DF2's tests of this slab with Cl, CO and an adatom, a finer k-mesh than the energies' moved an energy of adsorption by up to 0.01 eV (0.8%), a wider cell (where the site was the same) by 0.008 eV (0.5%), and more held layers by 0.01 eV (0.7%), where the percentages are of those energies' mean size. By rev-vdW-DF2's static energies this ending would take up more Si even at the film's Si-poor limit, so a lone fragment here binds to a face that would probably be partly covered. The film is taken to be this form of the crystal, though it may grow in another, or be amorphous.", "method": "Plane-wave PAW DFT. rev-vdW-DF2 made the structures and vibrations, from starts that learned potentials proposed, and r²SCAN+rVV10, optB88-vdW and RPBE are single points on those structures. optB88-vdW is close kin to rev-vdW-DF2, so their agreement shows little, and RPBE has no dispersion, so it binds large fragments too weakly. A star marks what is adsorbed. Each fragment is alone in its cell on a clean face, where a film that grows is crowded and rough. Energies are electronic, with no zero-point energy unless they say so. The slab is Ti24Si48, with its lowest 36 atoms held, in a cell of 1.11 nm² by 25 Å, with a dipole correction. Its k-mesh is 2×2 shifted for structures and 3×3 shifted for energies, which are extrapolated from a Gaussian smearing of 0.2 eV. Each energy had a search for lower electronic states. rev-vdW-DF2's also tested for a magnet, and the other methods have spin only where it found one. Free molecules and solids were relaxed in rev-vdW-DF2 too, in cells and meshes of their own, and each method has one cutoff for them and the slab. Atoms count as bonded within 1.22 times the sum of their covalent radii plus 0.1 Å, and hollows of different stacking aren't told apart. Wavenumbers are with the slab held still, so by the reduced mass the stretch of a bond to one of its atoms is too low, by up to about half where that atom is much the lighter.", "search": "The learned potential PET-MAD relaxed 112 starts, which were made by docking it at random sites. It then tried 64 changes to the lowest. Another learned potential relaxed 144 more starts. DFT relaxed 5 of the proposed structures.", "known_errors": ["Against 9 binding energies of H, O and small molecules on Ru, Rh and Ir, derived from measurements, the mean absolute error was 0.33 eV (29% of the mean size) in rev-vdW-DF2, 0.49 (43%) in r²SCAN+rVV10, 0.33 (29%) in optB88-vdW and 0.29 (25%) in RPBE. In rev-vdW-DF2, all of them were too strong. RPBE's error is mostly that of NH₃ and two alkanes, which it binds too weakly or not at all. In rev-vdW-DF2, 7 differences between them of over 0.2 eV (0.61 on average) were 25% off, and 100% had the right sign. So rev-vdW-DF2 missed our pass mark (0.2 eV and 25%, with differences under 50% off and 85% right in sign). Trends between faces are barely tested. No measured case had a halogen, a precursor or a large ligand, or was on Mo or a compound.", "A random 75 early fragments were searched again, about three times as hard and from another seed. In rev-vdW-DF2 that found a state over 0.1 eV lower (3% of a mean formation energy) in 6 of them, by at most 0.8 eV. The larger ones among them had had about 50 to 65 starts on PET-MAD, where later ones have 112."], "first_starts_that_became_something_else_on_PET-MAD": {"SiH* + 2 I*": 47, "SiHI* + I*": 28, "H* + 2 I* + Si*": 1, "SiI* + H* + I*": 1}, "formation_energy_eV": {"reaction": "2 HI(g) + SiH4(g) → SiHI2* + 2.5 H2(g)", "rev-vdW-DF2": -3.91, "r²SCAN+rVV10": -3.91, "optB88-vdW": -3.91, "RPBE": -2.61, "range": "1.30 eV, 36% of their mean size (0.00 eV without RPBE)", "signs": "agree"}, "in_rev-vdW-DF2": {"bonded": "I to 1 Ti (×2); Si to 1 Si and 2 Ti", "bonds_to_the_slab_Å": {"I1–Ti(s)": [2.71], "Si2–Ti(s)": [2.52, 2.98], "Si2–Si(s)": [2.88], "I4–Ti(s)": [2.84]}, "own_bonds_Å": {"I1–Si2": 2.89, "Si2–H3": 1.5, "Si2–I4": 2.74}, "bader_charge_e": -0.73, "bader_charges_e": {"I1": -0.43, "Si2": 0.76, "H3": -0.62, "I4": -0.44}, "work_function_eV": {"clean": 4.38, "with_it": 4.62}, "d_band_centre_of_the_bonded_atoms_when_clean_eV": 1.04, "largest_move_of_a_slab_atom_Å": 0.14, "wavenumbers_cm-1": "33 40 51 72 92 110 156 158 250 585 590 2067", "structure_Å": "I1 0.00 0.00 2.73; Si2 -0.07 -2.71 1.76; H3 0.51 -3.08 3.10; I4 -2.67 -2.94 2.60; Ti(s) -0.09 -0.28 0.04; Ti(s) 0.78 -3.19 -0.57; Si(s) -1.28 -4.59 -0.07; Ti(s) -3.75 -3.47 0.03"}, "doubts": ["Some of these results are doubtful; see the notes after them."], "notes_on_the_results": {"doubts": ["In DFT 3 of its 5 starts didn't stay whole, and the lowest of those became SiHI* + I*, so this minimum may be a high and short-lived one, whose energy is no guide to how strongly the face binds it."]}, "run_times": ["a search for a fragment's poses with the learned potential PET-MAD (76 atoms): 348 s on 16 vCPUs (Intel Xeon).", "relaxations with a learned potential, and not DFT (76 atoms): 29 s on one shared H100.", "rev-vdW-DF2 relaxation of a slab, 6 runs (72 to 76 atoms): 31 to 221 s each on 16 vCPUs (AMD EPYC, Intel Xeon).", "rev-vdW-DF2 single point on a slab, with a search for lower electronic states, 3 runs (72 to 76 atoms): 14 to 344 s each on 16 vCPUs (AMD EPYC).", "r²SCAN+rVV10 single point on a slab, with a search for lower electronic states, 2 runs (72 to 76 atoms): 104 to 135 s each on 16 vCPUs (AMD EPYC).", "optB88-vdW single point on a slab, with a search for lower electronic states, 2 runs (72 to 76 atoms): 31 to 32 s each on 16 vCPUs (AMD EPYC).", "RPBE single point on a slab, with a search for lower electronic states, 2 runs (72 to 76 atoms): 29 to 40 s each on 16 vCPUs (AMD EPYC, Intel Xeon).", "rev-vdW-DF2 force constants of an adsorbate by finite differences in the DFT code (76 atoms): 742 s on 16 vCPUs (Intel Xeon)."]}